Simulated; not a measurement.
{"formula": "K3ThF7", "space_group": "Cm", "property": "relaxed structure and formation energy", "method": {"name": "r²SCAN", "program": "our DFT code", "known_error": "On oxides and halides in our tests, it missed measured formation enthalpies by 0.07 eV per atom and volumes by 1% on average. Its competing phases and elements may have used any of our builds. Put on one zero, their energies agreed within 0.13 meV per atom in nine of ten, but about one magnetic run in fifty ended in another state."}, "notes": ["A learned potential took the relaxation's first steps, and DFT finished it. No distortion of lower symmetry was looked for, except any that an order of spins or orbitals brings, so the crystal may be unstable against one.", "The values with spin–orbit coupling rest on a further run, with no atom moved. All the others leave it out. In our tests on ThN and ThTe, the coupling raised the formation energy by 0.01 eV per atom in our DFT code, but by 0.06 and 0.03 in VASP.", "The hull is built from a list of measured and predicted phases of these elements, in the same method. Most of those were relaxed by a learned potential and then loosely by DFT, which in a few left the potential's cell as it was.", "In our tests the cohesive energies of Th to Cm missed by up to 1 eV per atom.", "A label such as K1 counts that element's sites, in the structure's order.", "The formation energy is relative to bcc K, fcc Th and F₂ molecules.", "Our list of phases has no other structure of this formula, so none was compared.", "Thorium has no stable isotope, so this crystal is radioactive.", "The gap of a halide in r²SCAN is typically 25 to 35% too narrow, by our tests.", "With spin–orbit coupling a gap in r²SCAN is usually too narrow, so it needn't be nearer the real one than the gap without."], "structure": {"cell": {"a": 8.757, "b": 8.362, "c": 7.212, "beta": 125}, "sites": [["K", "2a", 0, 0, 0], ["K", "4b", 0.0047, 0.2675, 0.5262], ["Th", "2a", 0.4568, 0, 0.99], ["F", "2a", 0.1354, 0, 0.7564], ["F", "2a", 0.3634, 0, 0.2298], ["F", "2a", 0.6478, 0, 0.8678], ["F", "4b", 0.1366, 0.3048, 0.2452], ["F", "4b", 0.3696, 0.2258, 0.7727]], "relaxed_in": "r²SCAN", "before_relaxation": {"source": "a calculated one from the Alexandria database", "space_group": "Cm", "cell": {"a": 8.851, "b": 8.552, "c": 7.279, "beta": 125.06}, "sites": [["K", "2a", 0, 0, 0], ["K", "4b", 0.0054, 0.2679, 0.5298], ["Th", "2a", 0.4613, 0, 0.9968], ["F", "2a", 0.1388, 0, 0.7559], ["F", "2a", 0.3643, 0, 0.2314], ["F", "2a", 0.6489, 0, 0.8738], ["F", "4b", 0.1412, 0.3099, 0.2516], ["F", "4b", 0.3725, 0.2242, 0.7819]]}}, "values": {"formation_energy_eV_per_atom": -3.688, "energy_above_hull_meV_per_atom": 31, "cohesive_energy_eV_per_atom": 5.02, "band_gap_eV": 6.87, "gap_is_direct": false, "least_direct_gap_eV": 6.91, "density_g_per_cm3": 3.7, "volume_Å3_per_atom": 19.67, "magnetic_order": "none", "formation_energy_with_spin_orbit_eV_per_atom": -3.689, "band_gap_with_spin_orbit_eV": 6.62, "least_direct_gap_with_spin_orbit_eV": 6.7, "dimensions_of_bonding": 3, "is_polar": true, "nearest_neighbours_Å": {"Th–F": 2.28, "K–F": 2.61}, "neighbours": {"K1": "7 F at 2.61 to 2.94 Å", "K2": "7 F at 2.62 to 2.87 Å", "Th": "7 F at 2.28 to 2.31 Å", "F1, F2, F3 and F5": "1 Th at 2.29 to 2.31 Å and 3 K at 2.61 to 2.81 Å", "F4": "1 Th at 2.28 Å and 3 K (1 at 2.71, 1 at 2.87 and 1 at 2.94 Å)"}, "shortest_distances_of_other_pairs_Å": {"K–K": 3.89}, "lowest_mixture_of_other_formulas": [{"formula": "K2ThF6", "space_group": "P-62m", "share_of_atoms": 0.818, "formation_energy_eV_per_atom": -3.894, "structure_is_from": "the Materials Project"}, {"formula": "KF", "space_group": "Fm-3m", "share_of_atoms": 0.182, "formation_energy_eV_per_atom": -2.929, "structure_is_from": "the Materials Project"}], "energy_above_that_mixture_meV_per_atom": 31}, "notes_on_the_results": {"notes": ["The relaxed crystal is itself among the listed phases, one from Alexandria.", "No moments survive from a start with parallel spins.", "The band gap is indirect, from the zone-boundary point k = (1, 0, −0.5) to Γ. The least direct gap lies at Γ. Here k is in the reciprocal axes of the conventional cell."]}, "run_times": {"relaxation_and_ground_state": ["The learned potential PET-MAD, first guess at the structure, which DFT may not use (11 atoms): 14 s on 4 vCPUs (AMD EPYC).", "Our DFT code, r²SCAN single point, 3 runs (11 atoms): from 9 s (32 k-points) to 28 s (45 k-points, spin-polarised) on 4 vCPUs (Intel Xeon), summing to 63 s.", "Our DFT code, r²SCAN relaxation (11 atoms, 45 k-points, 5 steps): 27 s on 4 vCPUs (Intel Xeon).", "Our DFT code, r²SCAN single point with band energies (11 atoms, 45 k-points, bands at 107 k-points): 15 s on 16 vCPUs (Intel Xeon).", "Our DFT code, r²SCAN single point with band energies (11 atoms, 45 k-points, bands at 20 k-points): 26 s on 4 vCPUs (Intel Xeon).", "Our DFT code, r²SCAN+SOC single point with band energies, 2 runs (11 atoms, 32 k-points): 11 s (bands at 12 k-points) and 29 s (with a search for the band edges over many further k-points) on 16 vCPUs (Intel Xeon).", "Together these used 23 vCPU-minutes."]}}